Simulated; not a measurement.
{"property": "charge levels of a point defect", "host": "α-Al₂O₃", "formula": "Al2O3", "space_group": "R-3c", "defect": "an interstitial Cu", "symbol": "Cu_i", "method": "The defects' values and the gaps are calculated by DFT, and not measured. The main ones are the hybrid HSE06's, with PBE0's and r²SCAN's beside them where those were obtained. The program is the DFT code, a plane-wave PAW code, at 420 eV, with one mean-value k-point in each supercell. In every functional the cell is held at r²SCAN's lattice, and the host's sites and the distances between them are r²SCAN's. At each charge r²SCAN relaxed many starts in the small cell (sites, bonds made or broken, spins and random moves), and the best of those in the main cell. HSE06 then relaxed the best few at the charges that might be stable, with further starts where a carrier might settle on one atom. PBE0, whose gap is wider, relaxed HSE06's lowest states again. Charged cells have Kumagai and Oba's correction (Phys. Rev. B 89, 195205), by our own code, with the static permittivity. Band edges are the perfect crystal's in the same functional, a hybrid's from a coarse mesh plus r²SCAN's change to a fine one, and they aren't shifted to the measured gap. As a check of the size, r²SCAN's lowest structures were relaxed again in the large cell. There is no spin–orbit coupling, dispersion term or vibrational energy. Each run's spin is collinear and fixed. Open shells with no net spin were tried only on dangling bonds in a covalent crystal, or where some moments had turned over by themselves. Holes on separate anions were mostly tried only with parallel spins, so their net spin is undecided.", "known_error": "Against 60 measured levels of pairs, most of them in Si and none a deep one in an oxide, this method's HSE06 missed by 0.09 eV on average and by at most 0.42, so close levels or spins may be in the wrong order, and 14 of the 60 came out metastable or at or beyond a band's edge. Against 18 measured binding energies HSE06 missed by 0.21 eV on average and by at most 0.74, nearly always binding too strongly. Other functionals' values weren't checked against measurements. Levels in wide-gap oxides and nitrides are probably less sure, since they move with the share of exact exchange. The large cell moved about 95% of r²SCAN's levels and bindings by 0.09 eV or less, though it tends to move a layered host's further. Searching 61 defects again, with three times the random moves, found a lower state in HSE06 for 5 of them, by 0.2 to 0.5 eV, and at 7 of 183 stable charges.", "definitions": "Each charge has the lowest sites, shape and spin that were found for it, so a level may join states on unlike sites. Levels are thermodynamic. Stable charges, structures and unlabelled values are HSE06's. A level at or just beyond an edge is of a localised state, and may lie inside the real gap, above all where HSE06's is too narrow. Another functional's values are for the same charges, from its own valence band, and may lie outside its own gap. They're left out where no such state was obtained in it, or its lowest isn't counted. A state isn't counted if a carrier has over 30% of its weight spread on the far half of the atoms, so shallow, hydrogen-like levels are missing, and such a donor or acceptor shows as charged across the gap. Nor is one in which the host breaks down at an extreme charge, by joining its anions with more holes than the parts bring or by further atoms leaving their sites, though most that have a milder charge's shape do count, as do most pairs with v_O at +2. Such states weren't searched in full. A state's energy is its cell's less the perfect cell's, with its electrons exchanged at the valence band's top and no reservoir for its atoms. Its nearest atoms are in Å from its middle. An atom's moment is the spin in its share of the cell, which can be a neighbour's dangling bond's. A small v is a vacancy.", "notes_with_values_in_HSE06_unless_they_name_another_method": ["Some of these results are doubtful; see the notes after them."], "band_gap_eV": {"HSE06": 8.11, "PBE0": 8.86, "r2SCAN": 7.14}, "stable_charges_in_HSE06": [3, 2, 1, -1], "charge_transition_levels": [{"transition": "(+3/+2)", "above_valence_band_eV": {"HSE06": 0.78, "PBE0": 1.16, "r2SCAN": 0.44, "r2SCAN_in_the_large_cell": 0.47}, "below_conduction_band_in_HSE06_eV": 7.33}, {"transition": "(+2/+1)", "above_valence_band_eV": {"HSE06": 2.78, "PBE0": 3.17, "r2SCAN": 2.05, "r2SCAN_in_the_large_cell": 2.06}, "below_conduction_band_in_HSE06_eV": 5.33}, {"transition": "(+1/-1)", "above_valence_band_eV": {"HSE06": 7.24, "PBE0": 7.62, "r2SCAN": 6.36, "r2SCAN_in_the_large_cell": 6.36}, "below_conduction_band_in_HSE06_eV": 0.87}], "levels_of_metastable_charges_between": [{"transition": "(+1/0)", "above_valence_band_eV": {"HSE06": 7.71, "PBE0": 8.1, "r2SCAN": 6.81, "r2SCAN_in_the_large_cell": 6.8}, "below_conduction_band_in_HSE06_eV": 0.4}, {"transition": "(0/-1)", "above_valence_band_eV": {"HSE06": 6.76, "PBE0": 7.14, "r2SCAN": 5.92, "r2SCAN_in_the_large_cell": 5.91}, "below_conduction_band_in_HSE06_eV": 1.34}], "states": [{"method": "HSE06", "charge": 3, "stable_for_fermi_levels_eV": [0.0, 0.78], "net_spin_μB": 2, "structure": "One Cu lies between the sites, with 6 O at 1.91 Å and 2 Al at 2.28 Å. Its largest moments, in μB, are 1.01 on Cu, 0.15 on O, 0.15 on O, 0.15 on O, 0.15 on O and 0.15 on O.", "energy_eV": {"HSE06": -6626.199}, "of_which_Kumagai_Oba_correction_eV": 1.963, "nearest_atoms": ["Cu 0.00 0.00 0.00", "O -0.82 -1.35 -1.09", "O 0.82 1.35 1.09", "O 0.76 -1.38 1.09", "O -1.58 0.03 1.09", "O 1.58 -0.03 -1.09", "O -0.76 1.38 -1.09", "Al 0.00 0.00 -2.28", "Al 0.00 0.00 2.28"]}, {"method": "HSE06", "charge": 2, "stable_for_fermi_levels_eV": [0.78, 2.78], "net_spin_μB": 1, "structure": "One Cu lies between the sites, with 6 O at 1.93 to 2.06 Å and 2 Al at 2.25 Å. Its largest moments, in μB, are 0.70 on Cu.", "energy_eV": {"HSE06": -6625.42}, "of_which_Kumagai_Oba_correction_eV": 0.983, "nearest_atoms": ["Cu 0.00 0.00 0.00", "O -1.60 0.06 1.09", "O 1.60 -0.06 -1.09", "O -0.75 1.42 -1.10", "O 0.75 -1.42 1.10", "O -0.90 -1.43 -1.18", "O 0.91 1.43 1.18", "Al 0.02 0.03 2.25", "Al -0.02 -0.03 -2.25"]}, {"method": "HSE06", "charge": 1, "stable_for_fermi_levels_eV": [2.78, 7.24], "net_spin_μB": 0, "structure": "One Cu lies between the sites, with 6 O at 2.06 Å and 2 Al at 2.19 Å.", "energy_eV": {"HSE06": -6622.644}, "of_which_Kumagai_Oba_correction_eV": 0.32, "nearest_atoms": ["Cu 0.00 0.00 0.00", "O 0.78 -1.51 1.15", "O 1.70 -0.08 -1.15", "O -0.92 -1.43 -1.15", "O 0.92 1.44 1.15", "O -0.78 1.52 -1.15", "O -1.71 0.08 1.15", "Al 0.00 0.00 -2.19", "Al 0.00 0.00 2.19"]}, {"method": "HSE06", "charge": 0, "stable_for_fermi_levels_eV": null, "net_spin_μB": 1, "structure": "One Cu lies between the sites, with 6 O at 2.01 to 2.35 Å and 3 Al at 2.12 to 2.58 Å. Of the host's other atoms, these have drawn apart: Al–O from 1.86 to 2.46 Å. Its largest moments, in μB, are 0.26 on Al, 0.23 on Cu, 0.13 on O, 0.11 on O and 0.10 on O.", "energy_eV": {"HSE06": -6614.934}, "of_which_Kumagai_Oba_correction_eV": 0}, {"method": "HSE06", "charge": -1, "stable_for_fermi_levels_eV": [7.24, 8.11], "net_spin_μB": 0, "structure": "One O lies between the sites, with 4 Al at 1.81 to 1.93 Å and 2 O at 2.16 to 2.22 Å. One Cu lies between the sites, with 6 O at 2.06 to 2.53 Å and 4 Al at 2.19 to 2.33 Å. A 4-fold site of O is empty, 1.24 Å from the O and 1.47 Å from the Cu. Those two atoms are 2.51 Å apart. Of the host's other atoms, these have drawn apart: O–Al from 1.97 to 2.57 Å.", "energy_eV": {"HSE06": -6608.17}, "of_which_Kumagai_Oba_correction_eV": -0.006, "nearest_atoms": ["O -0.02 -0.64 -1.05", "Cu -0.31 0.75 1.02", "Al -0.48 -1.45 0.50", "Al 1.76 -0.17 -1.35", "Al -0.49 -1.38 -2.75", "Al -0.65 1.19 -1.10", "Al 1.77 -0.18 1.43", "O -1.49 -0.13 2.46", "O 1.12 1.43 2.35", "O 1.31 -1.74 -2.33", "O -1.60 0.15 -2.41", "O -2.28 1.17 -0.02", "O 0.15 2.78 0.02", "Al -0.62 1.31 3.26", "O 0.86 1.28 -2.22", "O 2.50 1.13 0.01", "O 2.49 -1.40 0.01", "O -1.49 2.63 2.22"], "next_state_found": {"method": "HSE06", "higher_by_eV": {"HSE06": 0.57}, "net_spin_μB": 0, "structure": "One Cu lies between the sites, with 5 O at 1.99 to 2.55 Å and 4 Al at 2.14 to 2.43 Å. Of the host's other atoms, these have drawn together: Al–O from 3.22 to 2.13 Å. Of the host's other atoms, these have drawn apart: Al–O from 1.86 to 2.83 Å."}}], "search": {"charges_tried": [-3, -2, -1, 0, 1, 2, 3, 4], "r2SCAN_relaxations_in_the_small_cell": 488, "r2SCAN_relaxations_in_the_main_cell": 38, "HSE06_relaxations": 14}, "host_crystal": {"lattice": "relaxed in r²SCAN", "primitive_cell_Å": ["-4.7587 0.0000 0.0000", "2.3794 -4.1212 0.0000", "-2.3794 1.3737 4.3315"], "atoms_Å": ["Al -4.7587 0.0000 1.9243", "Al 0.0000 -2.7474 2.4072", "Al -2.3794 -1.3737 0.2415", "Al -2.3794 -1.3737 4.0901", "O -3.3008 0.0000 3.2487", "O -1.4579 -2.7474 1.0829", "O -3.1083 -2.8586 3.2487", "O -1.6504 0.1112 1.0829", "O -0.7289 -1.2626 3.2487", "O -4.0298 -1.4849 1.0829"], "static_permittivity_in_r2SCAN_xx_yy_zz": [9.3, 9.3, 11.3], "supercells": {"small": {"atoms": 80, "nearest_image_Å": 9.5}, "main": {"atoms": 190, "nearest_image_Å": 12.7, "matrix": [[-2, -3, -1], [0, 2, -1], [3, 0, -1]], "k_point": [0.23, -0.23, -0.25]}, "large": {"atoms": 380, "nearest_image_Å": 16.1}}}, "notes_on_the_results": {"notes_with_values_in_HSE06_unless_they_name_another_method": ["Cu_i(-1) has more of the host's atoms off their sites than at +1, so its further carriers may be held by the rearranged host as much as by the defect.", "Cu_i(-3) has a state in which atoms of the host have left their sites to take the further electrons, which isn't counted. It would lie under the more positive charges for a Fermi level above 7.83 eV."]}, "run_times": ["search of many r²SCAN relaxations, four at a time, in the small cell, 8 runs (81 atoms): 444 to 1,600 s each on 16 vCPUs (AMD EPYC).", "r²SCAN relaxation, in the main cell, 39 runs: 32 to 248 s each on 8 vCPUs (AMD EPYC).", "HSE06 band edges, in the primitive cell (10 atoms): 9 s on 32 vCPUs (AMD EPYC).", "r²SCAN band edges, in the primitive cell, 2 runs (10 atoms): 8 to 29 s each on 32 vCPUs (AMD EPYC).", "HSE06 relaxation, in the main cell, 15 runs: 5 to 17 s each on one H100.", "r²SCAN relaxation, in the large cell: 32 s on 32 vCPUs (AMD EPYC).", "r²SCAN relaxation, in the large cell, 5 runs: 5 to 9 s each on one H100.", "PBE0 relaxation, in the main cell, 6 runs: 5 to 11 s each on one H100.", "PBE0 band edges, in the primitive cell (10 atoms): 10 s on 32 vCPUs (AMD EPYC)."]}